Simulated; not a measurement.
{"material": "amorphous SiO₂/largely crystalline HfO₂ with an oxide layer of 50% La and 50% Mg", "family": "dipole layers between amorphous silica and largely crystalline hafnia", "design": {"dopant": "La", "codopant": "Mg", "share": 50}, "added_cations_1e14_per_cm2": {"La": 3.63, "Mg": 3.63}, "method": "Learned potentials made this structure. NEP89 quenched the two films, and PET-MAD relaxed them, and then, with every mass set to 25 u, melted the middle of the stack at 5000 K, held it at 3200 K for 4.5 ps, cooled it to 1400 K in 9 ps and then to 100 K, and relaxed it. r²SCAN at 500 eV (PAW, Γ point, dipole correction) then relaxed it for up to 12 steps, towards 0.12 eV/Å. Atoms tagged 0 stayed where the potentials put them, and those tagged 2 moved as one body. The undoped stacks' and crystalline oxides' values were calculated beforehand in the DFT code, with the same PAW files. A threshold shift is the vacuum step of a blank, which is the same stack with a layer of HfO₂, less this stack's.", "check_against_measurements": "This method missed its check: for six elements, differences between mean shifts were 0.32 V off, where 0.25 was allowed and predicting no change gives 0.44. That supports a large change's direction, and not its size. The other quantities are unchecked.", "limits": "There is no silicon channel, gate metal or fixed charge, and the layer was put at the interface by hand. The potentials have no explicit long-range electrostatics. PET-MAD's energies favour large dipoles more than r²SCAN's do, so it probably exaggerates differences between layers. The slab's free faces can set its gap. The melt's height is fixed by an assumed volume for each oxide, which the added thickness mostly repeats.", "note": "This is one small glass. Its step scatters from glass to glass by 0.6 to 1.2 V, depending on the layer, so only the mean of many is a prediction. A state's shares are as the DFT code divides it among the atoms, and another division would give other shares.", "zero_of_the_shifts": "The blank only adds HfO₂ to HfO₂, which should shift nothing, yet its vacuum step lies 0.26 ± 0.05 V from that of the stack with no layer, for an unknown cause. So the zero of these shifts is unsure by about that much, and those from the blank were mostly more negative than the measured ones.", "threshold_shift_of_all_cells_V": {"mean": -0.512, "standard_error": 0.077, "cells": 128, "mean_from_the_stack_with_no_layer": -0.247}, "r2SCAN": {"vacuum_step_hafnia_less_silica_eV": -0.737, "slab_gap_eV": 4.425, "highest_filled_state_shares": {"O": 0.95, "Si": 0.0, "Hf": 0.04, "La": 0.0, "Mg": 0.0}, "lowest_empty_state_shares": {"O": 0.36, "Si": 0.03, "Hf": 0.05, "La": 0.5, "Mg": 0.05}, "threshold_shift_V": -0.279, "largest_force_left_eV_per_angstrom": 0.077, "dopants": {"La": {"effective_coordination_number": 5.1, "oxygen_bond_angstrom": 2.464, "share_of_its_oxygens_on_Si": 0.37, "share_of_its_oxygens_on_Hf": 0.58}, "Mg": {"effective_coordination_number": 4.16, "oxygen_bond_angstrom": 1.962, "share_of_its_oxygens_on_Si": 0.21, "share_of_its_oxygens_on_Hf": 0.79}}, "Si_O_Si_bridges": 43, "oxygens_on_one_Si": 10, "O_O_bonds": 0}, "structure_from_the_learned_potentials": {"cell_angstrom": [10.5, 10.5, 29.0], "elements": "O Si O O O Si Si Si Si O O Si O O O O Si O O O O O O Si O Si O O O O O Si O O O O Si O O Si O O Si O Si Si O O O Si Si Si Si O Si Si O Si O O O Si Si O O O O O O O O O O Hf O O O Hf Hf Hf O O O Hf O O O O Hf Hf Hf Hf O Hf Hf O O O O O Hf Hf O O O Hf Hf Hf O O O O O O O Hf O O O O O O O Hf O O Hf Hf Hf O O Hf O O O O Hf O O O O O O Hf La Mg La La O O O O O O O Mg Mg O La O Mg O", "tags": "100111011111110000011000110101110111101010111000010100011101000001110001222211122121211111112122112221212221222211121112211212122111221122112212111111111111111111", "positions_angstrom": [[7.403, 2.037, 14.483], [4.524, 10.298, 5.961], [1.972, 4.996, 6.507], [3.108, 0.026, 9.777], [4.956, 4.296, 10.802], [5.792, 2.854, 10.962], [3.104, 3.962, 7.077], [8.275, 6.352, 11.534], [7.871, 0.511, 14.056], [1.056, 8.164, 10.507], [8.478, 6.454, 13.121], [2.829, 0.053, 13.448], [4.751, 1.871, 10.213], [9.973, 3.023, 10.269], [4.598, 0.019, 7.599], [3.506, 0.895, 5.298], [0.924, 6.164, 6.972], [7.426, 4.479, 6.354], [9.435, 8.549, 8.671], [0.908, 7.234, 13.09], [8.053, 0.55, 12.451], [1.912, 10.171, 6.903], [0.801, 6.593, 8.542], [9.848, 1.529, 6.305], [1.943, 9.536, 12.552], [6.063, 3.021, 14.096], [3.828, 8.836, 5.737], [9.833, 9.207, 12.081], [4.62, 3.964, 6.41], [5.88, 2.616, 12.525], [4.969, 6.467, 9.404], [10.422, 7.541, 9.512], [3.237, 8.404, 8.256], [0.017, 1.192, 11.891], [6.912, 7.194, 11.151], [4.485, 7.152, 11.955], [3.334, 1.279, 10.764], [7.57, 10.186, 7.554], [2.083, 2.344, 10.729], [2.565, 8.672, 6.781], [2.351, 4.493, 14.7], [9.697, 3.078, 6.712], [0.6, 2.638, 11.391], [9.84, 8.011, 16.378], [5.348, 7.466, 10.637], [2.15, 1.126, 6.181], [9.974, 0.565, 7.618], [9.91, 5.659, 6.588], [6.497, 2.114, 6.941], [4.765, 4.888, 9.288], [7.138, 0.727, 6.371], [9.325, 0.155, 11.535], [8.919, 4.444, 7.06], [8.658, 4.427, 8.679], [4.135, 9.626, 8.884], [8.519, 3.691, 10.094], [5.228, 8.941, 9.898], [0.817, 8.518, 12.082], [6.092, 4.233, 8.556], [3.622, 0.892, 12.299], [2.488, 2.455, 7.077], [8.942, 10.105, 8.437], [6.124, 3.7, 7.013], [1.508, 7.546, 6.298], [8.492, 1.073, 5.526], [8.154, 4.73, 11.297], [8.864, 0.15, 9.979], [9.458, 6.731, 10.512], [3.309, 4.565, 8.542], [6.03, 0.002, 5.425], [0.724, 1.404, 5.448], [7.259, 2.666, 10.264], [3.523, 2.778, 21.884], [5.273, 3.895, 22.165], [0.026, 5.305, 21.683], [5.266, 5.266, 23.634], [1.981, 6.61, 19.281], [6.014, 8.04, 18.477], [6.922, 4.947, 19.499], [7.026, 1.312, 23.275], [7.024, 0.055, 21.693], [9.834, 2.269, 15.96], [1.772, 0.016, 23.647], [0.644, 0.656, 15.866], [7.02, 8.029, 21.876], [2.892, 9.304, 17.767], [1.666, 1.272, 19.57], [8.793, 9.56, 20.093], [3.611, 5.47, 19.598], [3.265, 10.343, 19.454], [0.293, 5.271, 19.59], [8.188, 9.18, 16.143], [3.511, 5.306, 21.684], [9.166, 3.207, 17.564], [8.776, 3.894, 22.168], [8.77, 5.268, 23.635], [0.461, 3.831, 18.192], [1.899, 7.08, 16.485], [8.778, 0.016, 23.645], [5.273, 0.016, 23.648], [5.27, 9.146, 22.175], [2.496, 2.729, 18.445], [3.52, 0.054, 21.691], [1.489, 9.223, 19.948], [0.025, 2.779, 21.886], [3.516, 6.557, 23.269], [1.774, 3.896, 22.172], [10.33, 0.205, 19.59], [0.025, 0.056, 21.687], [0.019, 8.03, 21.879], [5.277, 2.459, 23.695], [1.766, 7.709, 23.699], [5.196, 4.02, 20.094], [4.887, 7.784, 16.957], [4.133, 1.5, 18.777], [3.524, 1.309, 23.275], [0.143, 10.102, 17.652], [5.231, 6.581, 19.646], [3.838, 6.819, 14.696], [1.776, 2.458, 23.702], [5.271, 7.706, 23.697], [8.873, 4.418, 19.993], [4.771, 2.764, 14.936], [7.018, 6.559, 23.264], [1.484, 9.368, 15.363], [7.016, 5.305, 21.679], [3.372, 8.531, 15.852], [8.771, 9.147, 22.171], [0.025, 1.307, 23.275], [6.696, 4.522, 14.156], [3.433, 4.505, 17.814], [1.022, 8.117, 18.027], [7.027, 2.78, 21.881], [8.766, 7.708, 23.696], [7.204, 3.427, 18.2], [2.009, 4.072, 20.1], [1.769, 9.147, 22.172], [3.519, 8.029, 21.885], [5.178, 9.449, 19.848], [10.081, 6.787, 18.576], [1.77, 5.267, 23.646], [8.774, 2.459, 23.702], [9.059, 1.599, 18.908], [0.019, 6.56, 23.269], [6.163, 6.999, 13.996], [0.612, 7.681, 14.996], [6.836, 0.954, 19.386], [9.11, 4.126, 14.141], [9.258, 0.049, 14.871], [6.952, 9.786, 14.574], [7.393, 6.56, 18.43], [0.641, 3.799, 12.499], [7.393, 7.436, 15.848], [1.903, 1.167, 14.219], [2.028, 1.901, 16.708], [8.76, 6.497, 17.056], [3.1, 5.534, 16.146], [9.031, 4.795, 16.243], [2.646, 5.57, 12.858], [3.905, 9.81, 14.401], [2.895, 2.661, 15.059], [7.135, 9.692, 17.755]]}, "structure_after_r2SCAN": {"cell_angstrom": [10.5, 10.5, 29.0], "elements": "O Si O O O Si Si Si Si O O Si O O O O Si O O O O O O Si O Si O O O O O Si O O O O Si O O Si O O Si O Si Si O O O Si Si Si Si O Si Si O Si O O O Si Si O O O O O O O O O O Hf O O O Hf Hf Hf O O O Hf O O O O Hf Hf Hf Hf O Hf Hf O O O O O Hf Hf O O O Hf Hf Hf O O O O O O O Hf O O O O O O O Hf O O Hf Hf Hf O O Hf O O O O Hf O O O O O O Hf La Mg La La O O O O O O O Mg Mg O La O Mg O", "tags": "100111011111110000011000110101110111101010111000010100011101000001110001222211122121211111112122112221212221222211121112211212122111221122112212111111111111111111", "positions_angstrom": [[7.376, 2.19, 14.413], [4.524, 10.298, 5.961], [1.972, 4.996, 6.507], [3.106, 0.032, 9.759], [4.942, 4.34, 10.787], [5.757, 2.886, 10.932], [3.104, 3.962, 7.077], [8.286, 6.386, 11.511], [7.82, 0.661, 13.983], [1.05, 8.236, 10.47], [8.478, 6.532, 13.093], [2.777, 0.178, 13.395], [4.723, 1.923, 10.144], [9.946, 3.026, 10.237], [4.598, 0.019, 7.599], [3.506, 0.895, 5.298], [0.924, 6.164, 6.972], [7.426, 4.479, 6.354], [9.435, 8.549, 8.671], [0.903, 7.333, 13.043], [8.017, 0.652, 12.38], [1.912, 10.171, 6.903], [0.801, 6.593, 8.542], [9.848, 1.529, 6.305], [1.916, 9.652, 12.482], [6.009, 3.132, 14.036], [3.828, 8.836, 5.737], [9.803, 9.264, 12.06], [4.62, 3.964, 6.41], [5.812, 2.646, 12.492], [4.985, 6.488, 9.345], [10.43, 7.557, 9.506], [3.237, 8.404, 8.256], [0.009, 1.235, 11.873], [6.947, 7.222, 11.06], [4.515, 7.183, 11.894], [3.311, 1.322, 10.702], [7.57, 10.186, 7.554], [2.044, 2.359, 10.626], [2.565, 8.672, 6.781], [2.284, 4.606, 14.64], [9.697, 3.078, 6.712], [0.593, 2.669, 11.34], [9.739, 8.18, 16.287], [5.381, 7.482, 10.578], [2.15, 1.126, 6.181], [9.974, 0.565, 7.618], [9.91, 5.659, 6.588], [6.497, 2.114, 6.941], [4.768, 4.91, 9.268], [7.138, 0.727, 6.371], [9.306, 0.215, 11.511], [8.919, 4.444, 7.06], [8.658, 4.427, 8.679], [4.135, 9.626, 8.884], [8.502, 3.707, 10.097], [5.255, 8.964, 9.868], [0.803, 8.612, 12.037], [6.092, 4.233, 8.556], [3.593, 0.996, 12.247], [2.488, 2.455, 7.077], [8.942, 10.105, 8.437], [6.124, 3.7, 7.013], [1.508, 7.546, 6.298], [8.492, 1.073, 5.526], [8.159, 4.758, 11.3], [8.854, 0.177, 9.956], [9.499, 6.722, 10.51], [3.309, 4.565, 8.542], [6.03, 0.002, 5.425], [0.724, 1.404, 5.448], [7.237, 2.696, 10.264], [3.379, 2.992, 21.773], [5.129, 4.109, 22.054], [-0.118, 5.519, 21.572], [5.122, 5.48, 23.523], [1.848, 6.804, 19.174], [5.922, 8.251, 18.414], [6.783, 5.143, 19.392], [6.882, 1.526, 23.164], [6.88, 0.269, 21.582], [9.751, 2.44, 15.899], [1.628, 0.23, 23.536], [0.569, 0.815, 15.788], [6.876, 8.243, 21.765], [2.764, 9.492, 17.661], [1.532, 1.458, 19.46], [8.665, 9.733, 19.981], [3.485, 5.682, 19.501], [3.125, 10.53, 19.351], [0.16, 5.462, 19.485], [8.101, 9.372, 16.083], [3.367, 5.52, 21.573], [9.047, 3.387, 17.484], [8.633, 4.108, 22.057], [8.626, 5.482, 23.524], [0.338, 4.024, 18.089], [1.795, 7.237, 16.391], [8.634, 0.23, 23.534], [5.13, 0.23, 23.537], [5.127, 9.36, 22.064], [2.386, 2.918, 18.368], [3.376, 0.268, 21.58], [1.348, 9.414, 19.836], [-0.118, 2.993, 21.775], [3.373, 6.771, 23.158], [1.63, 4.11, 22.061], [10.181, 0.392, 19.485], [-0.119, 0.27, 21.576], [-0.125, 8.244, 21.768], [5.133, 2.673, 23.584], [1.622, 7.923, 23.588], [5.051, 4.22, 19.982], [4.798, 7.988, 16.902], [4.021, 1.684, 18.696], [3.38, 1.523, 23.164], [0.005, 10.287, 17.543], [5.096, 6.799, 19.559], [3.791, 6.932, 14.641], [1.632, 2.672, 23.591], [5.127, 7.92, 23.586], [8.739, 4.611, 19.869], [4.729, 2.868, 14.895], [6.874, 6.773, 23.153], [1.391, 9.521, 15.264], [6.872, 5.519, 21.568], [3.275, 8.666, 15.786], [8.627, 9.361, 22.06], [-0.119, 1.522, 23.164], [6.605, 4.644, 14.051], [3.324, 4.688, 17.731], [0.904, 8.289, 17.942], [6.883, 2.994, 21.77], [8.623, 7.923, 23.585], [7.063, 3.618, 18.1], [1.885, 4.274, 19.994], [1.625, 9.361, 22.061], [3.375, 8.244, 21.774], [5.043, 9.659, 19.75], [9.946, 6.975, 18.487], [1.626, 5.481, 23.535], [8.63, 2.673, 23.591], [8.911, 1.784, 18.807], [-0.125, 6.775, 23.158], [6.102, 7.091, 13.966], [0.502, 7.838, 14.912], [6.649, 1.207, 19.259], [9.085, 4.233, 14.088], [9.203, 0.21, 14.79], [6.877, 9.972, 14.518], [7.276, 6.752, 18.343], [0.653, 3.852, 12.419], [7.291, 7.639, 15.79], [1.861, 1.311, 14.145], [1.933, 2.072, 16.638], [8.641, 6.676, 16.967], [2.985, 5.684, 16.076], [8.916, 4.97, 16.158], [2.634, 5.66, 12.806], [3.845, 9.94, 14.353], [2.85, 2.786, 15.017], [7.023, 9.905, 17.668]]}, "run_times": ["melt and quench of 2 cells with the learned potential PET-MAD, 64 runs (162 atoms): 2,331 to 4,431 s each on 4 vCPUs (AMD EPYC, Intel Xeon).", "r²SCAN relaxation, 128 runs (162 atoms): 132 to 919 s each on 16 vCPUs (AMD EPYC, Intel Xeon).", "HSE06 single point, 4 runs (162 atoms): 407 to 680 s each on 16 vCPUs (AMD EPYC, Intel Xeon)."]}